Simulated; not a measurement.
{"fragment": "Ni", "formula": "Ni", "covered_by": "Si*, 15 in the cell, or 13.0 a nm²", "face": "NiSi(111)", "about": "Part of a network of reactions for the thermal atomic layer deposition of NiSi on itself. The slab was cut from the crystal at rev-vdW-DF2's lattice (a = 5.156, b = 3.364, c = 5.600 Å), and is 8.2 Å thick, with its lowest 57% of atoms held and Ni and Si outermost. In rev-vdW-DF2 it had the lowest surface energy, by only 1 to 3%, of 39 endings of 9 low-index faces that aren't polar, each in its smallest cell, at chemical potentials midway between those of the film's equilibria with its two neighbouring solids. In rev-vdW-DF2's tests of this slab with Cl, CO and an adatom, a finer k-mesh than the energies' moved an energy of adsorption by up to 0.01 eV (0.8%), a wider cell (where the site was the same) by 0.009 eV (0.7%), and more held layers by 0.03 eV (2.3%), where the percentages are of those energies' mean size.", "method": "Plane-wave PAW DFT in our DFT code. rev-vdW-DF2 made the structures and vibrations, from starts that learned potentials proposed, and r²SCAN+rVV10, optB88-vdW and RPBE are single points on those structures. optB88-vdW is close kin to rev-vdW-DF2, so their agreement shows little. RPBE has no dispersion, so it binds large fragments too weakly, to the slab and to each other. A star marks what is adsorbed. Energies are electronic, with no zero-point energy unless they say so. PET-MAD ran with D3 dispersion. The slab is Ni42Si48, with its lowest 51 atoms held, in a cell of 1.16 nm² by 25 Å, with a dipole correction. Its k-mesh is 2×2 shifted for structures and 3×3 shifted for energies, which are extrapolated from a Gaussian smearing of 0.2 eV. Each energy had a search for lower electronic states. rev-vdW-DF2's also tested for a magnet, and the other methods have spin only where it found one. In a bond or a structure the slab's atoms are marked (s) and the layer's (l), and z is from the slab's highest atom under the layer alone. Atoms count as bonded within 1.22 times the sum of their covalent radii plus 0.1 Å, and hollows of different stacking aren't told apart. Wavenumbers are with the slab held still, so by the reduced mass the stretch of a bond to one of its atoms is too low, by up to about half where that atom is much the lighter. The layer is held still too, so the stretch of a heavy atom's bond to one of its light atoms can be several times too low. The layer serves as the surface. Its atoms stay near their places in the lowest arrangement found in which all touch the slab, and none of the slab's moves by over about 1.8 Å. Each energy is taken against that layer alone. Whatever the equation names is added to the whole layer. Whether such a layer would form, or last at a process's temperature, isn't tested here.", "the_layer_alone_in_rev-vdW-DF2": {"copies_by_their_bonds": {"Si to 2 Si": 6, "Si to 2 Ni and 1 Si": 3, "Si to 1 Ni and 2 Si": 3, "Si to 1 Ni and 1 Si": 3}, "contacts_of_bonding_length_between_copies": {"Si–Si": 21}}, "known_errors": ["Against 9 binding energies of H, O and small molecules on Ru, Rh and Ir, derived from measurements, the mean absolute error was 0.33 eV (29% of the mean size) in rev-vdW-DF2, 0.49 (43%) in r²SCAN+rVV10, 0.33 (29%) in optB88-vdW and 0.29 (25%) in RPBE. In rev-vdW-DF2, all of them were too strong. RPBE's error is mostly that of NH₃ and two alkanes, which it binds too weakly or not at all. In rev-vdW-DF2, 7 differences between them of over 0.2 eV (0.61 on average) were 25% off, and 100% had the right sign. So rev-vdW-DF2 missed our pass mark (0.2 eV and 25%, with differences under 50% off and 85% right in sign). Trends between faces are barely tested. No measured case had a halogen, a precursor or a large ligand, or was on Mo or a compound.", "That check is of clean faces. Among spectators only two values were checked, water's binding among O on Ru and CO's barrier to burning among O on Rh (with 0.44 of a layer, against the measured 0.5), and the mean absolute error was 0.18 eV (20% of the mean size) in rev-vdW-DF2, 0.33 (37%) in r²SCAN+rVV10, 0.18 (21%) in optB88-vdW and 0.27 (30%) in RPBE. These are too few for a pass.", "A lower arrangement may exist. A fragment that is no step's reactant has seldom had such a start.", "Of 161 random states and tops on covered faces, a search twice as long from another seed found one lower by over 0.1 eV for 29 (18%), by 1.12 eV at most, and only a higher one for 25. It found one for 1 of the 2 that had none.", "In 14 random cases with no spin in the narrower cells, VASP's r²SCAN+rVV10 gave the saddles' heights over their two ends within 0.008 eV of this program's on average (1.0% of their mean size), and 0.04 eV at worst."], "search": "The learned potential PET-MAD relaxed 32 starts. Another learned potential relaxed the lowest again, with more starts. DFT relaxed 4 of the proposed structures.", "reaction": "Ni(solid) → Ni*", "its_energy_eV": {"covered": {"rev-vdW-DF2": -0.41, "r²SCAN+rVV10": -0.29, "optB88-vdW": -0.33, "RPBE": -0.45, "range": "0.16 eV, 43% of their mean size (0.12 eV without RPBE)", "signs": "agree"}, "clean": {"rev-vdW-DF2": -0.51, "r²SCAN+rVV10": -0.51, "optB88-vdW": -0.49, "RPBE": -0.59}}, "rise_from_the_clean_face_eV": {"rev-vdW-DF2": 0.1, "r²SCAN+rVV10": 0.22, "optB88-vdW": 0.15, "RPBE": 0.14, "range": "0.12 eV, 79% of their mean size (0.12 eV without RPBE)", "signs": "agree"}, "in_rev-vdW-DF2": {"bonded": "Ni to 1 Ni and 5 Si", "bonded_on_the_clean_face": "Ni to 3 Ni and 3 Si", "bonds_to_the_slab_Å": {"Ni1–Si(l)": [2.27, 2.29, 2.31, 2.42], "Ni1–Si(s)": [2.27], "Ni1–Ni(s)": [2.59]}, "bader_charge_e": -0.39, "work_function_eV": {"the_layer_alone": 4.43, "with_it": 4.55}, "wavenumbers_cm-1": "161 186 219", "structure_Å": "Ni1 0.00 0.00 1.96; Ni(s) 0.27 -1.26 -0.28; Si(s) -0.53 1.01 0.00; Si(l) -0.53 -2.36 1.79; Si(l) 1.95 -0.96 1.33; Si(l) 1.71 1.53 1.72; Si(l) -2.13 0.85 1.96"}, "run_times": ["a search for a fragment's layers with the learned potential PET-MAD (111 atoms): 1,681 s on 16 vCPUs (AMD EPYC).", "anneals by molecular dynamics, and relaxations with a learned potential, and not DFT (105 atoms): 44 s on one shared H100.", "relaxations with a learned potential, and not DFT, 2 runs (105 to 106 atoms): 4 to 5 s each on one shared H100.", "rev-vdW-DF2 relaxation of a slab in our DFT code, 8 runs (105 to 106 atoms): 53 to 435 s each on 16 vCPUs (AMD EPYC, Intel Xeon).", "rev-vdW-DF2 single point on a slab in our DFT code, with a search for lower electronic states, 3 runs (105 to 106 atoms): 82 to 778 s each on 16 vCPUs (AMD EPYC, Intel Xeon).", "a search for a fragment's poses with the learned potential PET-MAD (106 atoms): 83 s on 16 vCPUs (Intel Xeon).", "r²SCAN+rVV10 single point on a slab in our DFT code, with a search for lower electronic states, 2 runs (105 to 106 atoms): 137 to 574 s each on 16 vCPUs (AMD EPYC, Intel Xeon).", "optB88-vdW single point on a slab in our DFT code, with a search for lower electronic states, 2 runs (105 to 106 atoms): 40 to 46 s each on 16 vCPUs (AMD EPYC).", "RPBE single point on a slab in our DFT code, with a search for lower electronic states, 2 runs (105 to 106 atoms): 33 to 59 s each on 16 vCPUs (AMD EPYC).", "rev-vdW-DF2 force constants of an adsorbate by finite differences in our DFT code (106 atoms): 118 s on 16 vCPUs (AMD EPYC)."]}